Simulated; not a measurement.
{"material": "amorphous Ge₁₀Se₈₀Te₁₀", "nominal_atomic_percent": {"Ge": 10.0, "Se": 80.0, "Te": 10.0}, "how_its_cells_were_made": "A learned potential (a NEP) cooled 6 melts of about 100 atoms (starting temperature 1200 K) at 0.7 K/ps, under 0.3 GPa, and another, PET-MAD, annealed them. VASP, in r²SCAN+rVV10 without spin, then relaxed each glass's atoms and volume at 0 K. The melts were cooled under a load, which was chosen to bring six trial glasses near their measured densities. So fast a quench leaves more disorder than a real glass has, and the composition may really crystallise or unmix.", "cell": "Number 5 of 6. One cell's values scatter about the glass's.", "atoms_in_the_cell": {"Ge": 10, "Se": 80, "Te": 10}, "structure": {"method": "A learned potential's quench, last relaxed in r²SCAN+rVV10 by our DFT code.", "cubic_cell_side_angstrom": 14.731, "positions_angstrom": {"Ge": [[4.86, 11.51, 6.2], [0.02, 5.97, 3.1], [11.22, 13.51, 4.52], [6.65, 6.05, 12.9], [0.77, 14.16, 7.11], [11.21, 3.61, 8.08], [11.97, 7.97, 2.33], [5.23, 12.39, 2.8], [6.65, 13.76, 14.39], [11.72, 10.96, 1.89]], "Se": [[13.36, 9.69, 3.18], [10.33, 10.17, 7.93], [12.63, 12.58, 0.43], [10.11, 11.67, 3.48], [1.13, 0.55, 5.03], [12.77, 14.67, 3.08], [5.47, 13.47, 4.92], [4.09, 9.1, 12.95], [8.82, 4.04, 2.11], [1.79, 11.0, 14.11], [7.29, 12.6, 1.61], [5.82, 4.86, 4.33], [12.4, 3.33, 10.12], [12.19, 2.37, 6.33], [0.47, 3.64, 13.11], [10.89, 2.75, 2.24], [10.24, 7.14, 3.77], [1.69, 2.8, 7.43], [12.36, 8.93, 7.97], [0.13, 13.73, 3.57], [13.16, 14.03, 7.7], [1.98, 11.3, 1.74], [7.5, 13.42, 7.42], [1.49, 6.76, 9.42], [13.55, 0.36, 13.11], [9.01, 8.74, 9.23], [5.5, 7.7, 11.62], [3.0, 7.52, 0.81], [3.37, 10.26, 4.83], [9.59, 2.54, 12.88], [2.02, 7.26, 2.95], [8.93, 3.03, 8.65], [6.35, 1.51, 2.44], [8.77, 13.21, 9.37], [9.42, 0.32, 4.89], [11.23, 5.79, 7.16], [3.39, 3.42, 2.22], [6.92, 10.34, 6.64], [13.23, 6.25, 1.27], [1.49, 11.89, 7.43], [4.14, 0.72, 11.69], [5.28, 7.04, 1.34], [3.62, 5.2, 5.42], [0.89, 1.32, 13.46], [13.77, 14.15, 10.91], [10.77, 9.16, 0.66], [8.7, 13.68, 13.1], [4.85, 12.59, 13.34], [4.18, 1.47, 3.37], [3.34, 4.39, 11.01], [0.73, 8.04, 12.24], [0.07, 5.12, 6.43], [14.26, 7.11, 5.13], [9.03, 5.11, 10.96], [4.28, 8.71, 8.67], [3.69, 12.26, 8.15], [3.11, 13.29, 2.02], [5.75, 5.09, 0.13], [6.69, 3.12, 5.57], [5.05, 10.05, 3.19], [12.47, 8.44, 10.23], [10.01, 0.63, 14.21], [4.09, 2.91, 12.63], [8.03, 4.56, 6.96], [9.31, 6.23, 1.69], [9.05, 9.9, 11.28], [14.38, 9.67, 10.92], [6.82, 4.23, 11.35], [14.67, 3.65, 3.66], [5.58, 10.45, 14.16], [1.19, 2.87, 1.79], [9.58, 0.8, 2.58], [6.06, 1.29, 0.12], [12.97, 11.21, 13.19], [2.27, 8.22, 7.68], [12.3, 12.36, 6.29], [14.15, 6.16, 8.43], [1.66, 0.84, 8.78], [0.97, 3.88, 10.88], [9.0, 6.44, 13.03]], "Te": [[11.89, 12.46, 11.27], [11.3, 4.42, 4.92], [6.63, 7.98, 5.71], [7.32, 11.71, 10.92], [6.43, 0.55, 10.6], [5.96, 6.75, 8.13], [3.93, 4.32, 7.73], [0.25, 8.97, 14.59], [5.95, 0.82, 7.9], [10.71, 1.56, 10.81]]}}, "density": {"method": "The volume that VASP's r²SCAN+rVV10 gave after the learned potential's quench.", "known_error": "It was about 4% under the measured density in 32 chalcogenide glasses and films.", "g_per_cm3": 4.32}, "thermal_conductivity": {"method": "Calculated by the harmonic theory of Allen and Feldman, in r²SCAN+rVV10 without spin, by our plane-wave PAW DFT code. That relaxed the cell's atoms again at its volume, to 0.003 eV/Å, and found its force constants by perturbation theory, at 300 eV and Γ. They were interpolated to 4×4×4 wavevectors, with the long-ranged forces of the Born charges. A mode's diffusivity sums its couplings to the others by the heat flux, and we gave that sum's delta function a Gaussian's standard deviation of 0.34 meV, which is four spacings of the lower half of the modes. The modes have Bose–Einstein statistics, and the structure is frozen at every temperature. Anharmonicity, the long free paths of sound waves, any electrons' heat and a film's interfaces are left out.", "known_error": "It usually reads low, and it failed its check on changes. For about 35 chalcogenide glasses and films at room temperature, it gave a median of about 0.75 of the measured value, and 0.6 to 1.15 for eight in ten. Most bulk selenides read about 0.7, as did Ge₂Sb₂Te₅, the best-measured film, while one laboratory's films and two Te-rich glasses mostly read high. It followed the changes among bulk Ge–Ga–Se glasses, but among like tellurides it did worse than assuming none. Other temperatures are unchecked, and many such glasses soften or crystallise below 600 K.", "at_300_k_w_per_m_k": 0.128, "along_x_y_and_z_at_300_k_w_per_m_k": [0.114, 0.137, 0.133], "by_temperature_w_per_m_k": {"100 K": 0.119, "150 K": 0.124, "200 K": 0.126, "250 K": 0.127, "300 K": 0.128, "400 K": 0.129, "500 K": 0.129, "600 K": 0.129}}, "dielectric_response": {"method": "Perturbation theory in r²SCAN+rVV10 by our DFT code, on one shifted k-point, with the ions' part from the harmonic modes at Γ. One soft mode can dominate that part in a cell.", "known_error": "These weren't checked against measurements, and defect levels in a quenched cell's gap can inflate them. In 99 chalcogenide cells the electronic constant was a median 6% above that of a method in VASP, and the static one 9%.", "electronic_dielectric_constant": 8.06, "static_dielectric_constant": 11.8, "mean_born_charges_e": {"Ge": 2.45, "Se": -0.39, "Te": 0.63}}, "run_times": ["r²SCAN+rVV10 relaxation, perturbation theory with a field and Allen–Feldman sums in our DFT code (100 atoms): 1,238 s on 16 vCPUs (AMD EPYC)."]}